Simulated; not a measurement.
{"formula": "Rb2Hf(PO4)2", "space_group": "P-3", "property": "electric field gradients and quadrupole couplings", "method": {"name": "r²SCAN", "program": "dft", "known_error": "In our tests on 74 crystals, 83 quadrupole couplings of various elements lay typically 10% from the measured ones, and within 25% four times in five, though small ones can be far off."}, "notes": ["The gradients are for atoms at rest. Vzz is the tensor's principal value of largest size. A coupling is the size of eQVzz/h, for the isotope's tabulated quadrupole moment Q (Stone, IAEA, INDC(NDS)-0833, 2021). A site's number counts its element's sites in the structure's order.", "Spin–orbit coupling is left out, which can move the gradients at and beside Hf. In our tests it moved some heavy elements' by next to nothing, and Bi's in Bi₂Se₃ by over half.", "The remaining notes are on the crystal's structure and ground state.", "The gap in r²SCAN is typically 20 to 30% too narrow, by our tests."], "structure": {"cell": {"a": 5.274, "c": 9.238}, "sites": [["Rb", "2d", "1/3", "2/3", 0.3464], ["Hf", "1a", 0, 0, 0], ["P", "2d", "1/3", "2/3", 0.8128], ["O", "2d", "1/3", "2/3", 0.6491], ["O", "6g", 0.1098, 0.3594, 0.8705]], "relaxed_in": "r²SCAN", "starting_structure": "a guess, made by putting other elements into another crystal's structure, and relaxing or resizing it with learned potentials"}, "values": {"sites": {"Rb": {"Vzz_1e21_V_per_m2": -2.54, "asymmetry": 0.0, "Vzz_axis": "along c (towards a neighbouring O)", "isotope": "87Rb", "quadrupole_coupling_size_MHz": 8.19, "highest_NQR_line_MHz": 4.09}, "Hf": {"Vzz_1e21_V_per_m2": 3.07, "asymmetry": 0.0, "isotope": "177Hf", "quadrupole_coupling_size_MHz": 250, "highest_NQR_line_MHz": 53.6}, "P": {"Vzz_1e21_V_per_m2": -2.84, "asymmetry": 0.0}, "O1": {"Vzz_1e21_V_per_m2": 7.81, "asymmetry": 0.0, "isotope": "17O", "quadrupole_coupling_size_MHz": 4.83, "highest_NQR_line_MHz": 1.45}, "O2": {"Vzz_1e21_V_per_m2": 9.23, "asymmetry": 0.09, "isotope": "17O", "quadrupole_coupling_size_MHz": 5.71, "highest_NQR_line_MHz": 1.71}}}, "ground_state": {"method": "r²SCAN", "program": "dft", "energy_above_hull_meV_per_atom": 0, "magnetic_order": "none"}, "run_times": {"this_property": ["r²SCAN single point with electric field gradients (13 atoms, 196 k-points): 15 s on 4 vCPUs (Intel Xeon)."]}}